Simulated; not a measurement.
{"formula": "AgC5O3NH4S", "space_group": "C2", "property": "orbital make-up of the electronic states", "method": {"name": "r²SCAN+rVV10, with Löwdin's projections of the states", "program": "our DFT code", "known_error": "In our tests on 61 crystals, our DFT code and VASP agreed within 0.05 eV on a centre and 1 point on a share nine times in ten, but another choice of orbitals often changes a share by 10 to 60% of itself, and typically moves a centre by 0.1 eV, or by 0.3 for an early metal's d and 0.7 for a metal's p."}, "notes": ["Our DFT code projects the states on free atoms' orbitals, made orthogonal by Löwdin's method, and our own script averages over energy, so counts and shares are approximate.", "A shell's centre is the mean energy of the middle 80% of its filled states, over all its element's atoms, and its marks are the means around their 10% and 90% points. Its count includes its share of the bonds, so a formally empty shell has one too.", "Energies are from the valence-band top, and states are counted down to −12 eV. A shell may have gaps between its marks, so its centre is a mean and needn't be a level. Weight in a distant band can pull a mark far out, and the centre too.", "The shares of the highest filled and the lowest empty state are means over any states that are degenerate with them. Those within 0.3 eV can differ, since a flatter band nearby can outweigh that state.", "The rest of the states lies in shells that aren't named, such as most elements' outer s, or in no orbital, as between the atoms. Most metals' empty p shells aren't projected on, so their neighbours' counts and shares take in part of that weight.", "The remaining notes are on the crystal's structure and ground state.", "r²SCAN+rVV10 puts Cu's and Ag's filled d levels too high, so such a compound's gap is typically 0.6 to 1.1 eV too narrow, and can close."], "caution": "Some of these results are doubtful; see the notes after them.", "values": {"filled_shells": {"Ag 4d": {"electrons_per_atom": 9.9, "centre_eV": -1.6, "lower_mark_eV": -3.2, "upper_mark_eV": -0.5}, "C 2p": {"electrons_per_atom": 2.7, "centre_eV": -5.5, "lower_mark_eV": -9.7, "upper_mark_eV": -2.0}, "O 2p": {"electrons_per_atom": 4.8, "centre_eV": -3.78, "lower_mark_eV": -7.2, "upper_mark_eV": -1.5}, "N 2p": {"electrons_per_atom": 3.6, "centre_eV": -5.35, "lower_mark_eV": -10.5, "upper_mark_eV": -1.8}, "H 1s": {"electrons_per_atom": 0.7, "centre_eV": -6.61, "lower_mark_eV": -10.6, "upper_mark_eV": -4.0}, "S 3p": {"electrons_per_atom": 1.3, "centre_eV": -6.93, "lower_mark_eV": -8.5, "upper_mark_eV": -4.7}}, "shares_within_0.3_eV_of_the_valence_band_top_percent": {"Ag 4d": 59, "O 2p": 16, "N 2p": 9, "C 2p": 3, "H 1s": 1, "the rest": 12}, "shares_within_0.3_eV_of_the_conduction_band_bottom_percent": {"C 2p": 65, "N 2p": 23, "O 2p": 4, "S 3p": 1, "Ag 4d": 1, "the rest": 6}, "shares_of_the_highest_filled_state_percent": {"Ag 4d": 56, "O 2p": 22, "N 2p": 7, "C 2p": 3, "H 1s": 1, "the rest": 10}, "shares_of_the_lowest_empty_state_percent": {"C 2p": 65, "N 2p": 24, "O 2p": 4, "S 3p": 1, "the rest": 5}}, "structure": {"cell": {"a": 14.829, "b": 5.332, "c": 7.956, "beta": 95.23}, "sites": [["Ag", "2a", 0, 0, 0], ["Ag", "2b", 0, 0.1071, 0.5], ["C", "4c", 0.1434, 0.2584, 0.2575], ["C", "4c", 0.165, 0.8707, 0.3848], ["C", "4c", 0.2174, 0.5429, 0.7646], ["C", "4c", 0.2278, 0.2491, 0.1952], ["C", "4c", 0.2498, 0.3485, 0.6707], ["O", "4c", 0.0474, 0.6415, 0.6889], ["O", "4c", 0.0889, 0.2583, 0.8448], ["O", "4c", 0.1078, 0.6678, 0.9853], ["N", "4c", 0.1132, 0.075, 0.3532], ["H", "4c", 0.0988, 0.4172, 0.2314], ["H", "4c", 0.1358, 0.7252, 0.4582], ["H", "4c", 0.2092, 0.1828, 0.6425], ["H", "4c", 0.2499, 0.9005, 0.8817], ["S", "4c", 0.105, 0.528, 0.8264]], "relaxed_in": "r²SCAN+rVV10", "starting_structure": "a measured one from the Crystallography Open Database"}, "ground_state": {"method": "r²SCAN+rVV10", "program": "our DFT code", "energy_above_hull_meV_per_atom": 286, "magnetic_order": "none"}, "notes_on_the_results": {"notes": ["What a shell has below the lowest energy that is counted, as in the 2s bands of N, O and F, is left out, so its count can be short. That limit may run through a band here, so the marks and centres of N 2p and H 1s may depend on it."]}, "run_times": {"this_property": ["Our DFT code, r²SCAN+rVV10 single point with density of states (30 atoms, 100 k-points, 847-point k-mesh for the density of states): 2.0 min on 16 vCPUs (AMD EPYC)."]}}